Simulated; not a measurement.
{"formula": "UB2C", "space_group": "R-3m", "property": "relaxed structure and formation energy", "method": {"name": "r²SCAN", "program": "dft", "known_error": "On compounds of Pa to Cm in our tests, with or without rVV10, it missed over 50 measured formation enthalpies by 0.07 to 0.08 eV per atom and 147 volumes by 2.2% on average."}, "notes": ["A learned potential took the relaxation's first steps, and DFT finished it. No distortion of lower symmetry was looked for, except any that an order of spins or orbitals brings, so the crystal may be unstable against one.", "The values with spin–orbit coupling rest on a further run, with no atom moved and the spins started along c. All the others leave it out. With Pa to Cm we haven't tested the coupling's effect on the formation energy against measurement, and it can differ much between functionals and between programs.", "The hull is built from a list of measured and predicted phases of these elements, in the same method. Most of those were relaxed by a learned potential and then loosely by DFT, which in a few left the potential's cell as it was.", "In our tests the cohesive energies of Th to Cm missed by up to 1 eV per atom.", "The states at the Fermi level are averaged over about 0.1 eV.", "A label such as U1 counts that element's sites, in the structure's order.", "A partly filled 5f shell has several states in r²SCAN, and a calculation can end in one that is up to 0.1 eV per atom above the lowest, with another gap and another ranking of the magnetic orders. In our tests, r²SCAN's volumes for metals with moments on uranium ran from 4% too small to 7% too large. In our tests against measurement, r²SCAN bound uranium's carbides too weakly, by 0.05 to 0.3 eV per atom, and most where they have least carbon.", "The moments on uranium are the spins alone, without the orbital moment, which opposes the spin and is usually as large or larger. The real moments on uranium, and their order, may be quite different, and in many such metals they vanish.", "Uranium has no stable isotope, so this crystal is radioactive.", "r²SCAN can give a metal moments that are too large, or that the real one lacks, and can choose the wrong order."], "caution": "Some of these results are doubtful; see the notes after them.", "structure": {"cell": {"a": 6.573, "c": 10.878}, "sites": [["U", "3a", 0, 0, 0], ["U", "6c", 0, 0, 0.3106], ["B", "18g", 0.2725, 0, 0.5], ["C", "9d", 0.5, 0, 0.5]], "relaxed_in": "r²SCAN", "before_relaxation": {"source": "a calculated one from the Materials Project", "space_group": "R-3m", "cell": {"a": 6.547, "c": 10.693}, "sites": [["U", "3a", 0, 0, 0], ["U", "6c", 0, 0, 0.3102], ["B", "18g", 0.2711, 0, 0.5], ["C", "9d", 0.5, 0, 0.5]]}}, "values": {"formation_energy_eV_per_atom": -0.495, "energy_above_hull_meV_per_atom": 1, "cohesive_energy_eV_per_atom": 6.86, "band_gap_eV": 0.0, "states_at_fermi_level_per_eV_per_atom": 0.27, "unenhanced_sommerfeld_coefficient_mJ_per_K2_per_mol_of_atoms": 0.65, "density_g_per_cm3": 9.98, "volume_Å3_per_atom": 11.31, "magnetic_order": "ferrimagnetic", "kind_of_order_is_decided_in_this_method": false, "net_moment_μB_per_formula_unit": 0.7, "formation_energy_with_spin_orbit_eV_per_atom": -0.5, "band_gap_with_spin_orbit_eV": 0.0, "states_at_fermi_level_with_spin_orbit_per_eV_per_atom": 0.47, "dimensions_of_bonding": 3, "is_polar": false, "nearest_neighbours_Å": {"B–C": 1.5, "U–C": 2.46}, "neighbours": {"U1": "6 C at 2.62 Å, 12 B at 3.02 Å and 8 U (2 at 3.38 and 6 at 3.80 Å)", "U2": "3 C at 2.46 Å, 12 B (6 at 2.73 and 6 at 2.88 Å) and 7 U (1 at 3.38, 3 at 3.80 and 3 at 3.83 Å)", "B": "1 C at 1.50 Å, 2 B at 1.79 Å and 2 U at 2.73 Å", "C": "2 B at 1.50 Å (180° apart) and 4 U (2 at 2.46 and 2 at 2.62 Å)"}, "lowest_mixture_of_other_formulas": [{"formula": "UBC", "space_group": "Cmcm", "share_of_atoms": 0.5, "formation_energy_eV_per_atom": -0.522, "structure_is_from": "the Materials Project"}, {"formula": "UB4", "space_group": "P4/mbm", "share_of_atoms": 0.417, "formation_energy_eV_per_atom": -0.564, "structure_is_from": "the Materials Project"}, {"formula": "C", "share_of_atoms": 0.083}], "energy_above_that_mixture_meV_per_atom": 1}, "measured": ["The measured magnetic order is ferromagnetic, by magnetisation and neutron diffraction, on a polycrystal, at low temperature (quoted by Klimczuk et al., arXiv:1512.04141, 2015).", "The measured Curie temperature is about 75 K, by magnetic and thermal measurements, on a polycrystal (quoted by Klimczuk et al., arXiv:1512.04141, 2015).", "A real order can be non-collinear, or repeat over a longer distance than any of the few arrangements that are calculated.", "Measured: Sommerfeld coefficient 8.75 mJ/(K²·mol of atoms) (β, rhombohedral, polycrystal, C/T at 1.12 K, not extrapolated; about 10% UBC impurity, PPMS calorimetry).", "Measured: band gap 0 eV (β, rhombohedral, a metal, no gap)."], "notes_on_the_results": {"notes": ["Through its 6 C, U1 shares faces with 2 U, and corners with 12 U (U–C–U 97 to 180°). Through its 3 C, U2 shares a face with 1 U, and corners with 6 U (U–C–U 97 to 180°). That count leaves out B.", "The formation energy is relative to α-U, α-rhombohedral B and graphite.", "Another structure of this formula, one from the Materials Project in space group Pmma, lies 1 meV per atom above the crystal, which counts as a tie, and its volume is about 2% smaller.", "The relaxed crystal is itself among the listed phases, one from the Materials Project, and the Materials Project or the COD lists a sample in its space group.", "The magnetic order is undecided, since most of the net moment is that of U spins, alone or in chains or layers, on which the other spins' couplings largely cancel, and no order was obtained that differs only in that these alternate.", "It has no gap, as the valence and conduction bands overlap, by at least 0.46 eV. DFT can miss strong correlation in the 5f bands of uranium, so the real states at the Fermi level may be quite different.", "With spin–orbit coupling it has no gap, as the valence and conduction bands, of both spins together, overlap by at least 0.29 eV. Without it there is none, as they overlap by at least 0.34 eV. The two overlaps come from different k-points, so a change in them needn't all be the coupling's."]}, "run_times": {"relaxation_and_ground_state": ["r²SCAN single point, 6 runs (12 atoms): from 28 s (400 k-points, light settings) to 1.9 min (400 k-points, spin-polarised, light settings) on 4 vCPUs (AMD EPYC), summing to 6.4 min.", "r²SCAN single point, 10 runs (spin-polarised): from 30 s to 8.5 min (both of those: 24 atoms, 200 k-points, light settings) on 16 vCPUs (AMD EPYC), summing to 18 min.", "r²SCAN relaxation, 4 runs (spin-polarised): from 79 s (12 atoms, 7×7×7 k-mesh, 7 steps) to 4.9 min (24 atoms, 196 k-points, 8 steps) on 16 vCPUs (AMD EPYC), summing to 11 min.", "r²SCAN single point with band energies, 3 runs (12 atoms, 864 k-points, spin-polarised): from 67 s (bands at 21 k-points) to 2.0 min (bands at 613 k-points) on 16 vCPUs (AMD EPYC), summing to 4.3 min.", "r²SCAN single point with density of states (12 atoms, 175 k-points, 1,400-point k-mesh for the density of states, spin-polarised): 32 s on 16 vCPUs (AMD EPYC).", "r²SCAN+SOC single point with density of states (12 atoms, 175 k-points, 1,400-point k-mesh for the density of states): 2.3 min on 16 vCPUs (AMD EPYC).", "r²SCAN+SOC single point with band energies (12 atoms, 175 k-points, bands at 15 k-points): 82 s on 16 vCPUs (AMD EPYC).", "Together these used 10 vCPU-hours."]}}